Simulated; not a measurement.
{"formula": "NH4Ni(HCO2)Cl2", "space_group": "C2/c", "property": "effective masses", "method": {"name": "r²SCAN+U+rVV10 without spin–orbit coupling or phonons, as the bare bands' conductivity masses, averaged over each edge's carriers at 300 K", "program": "The DFT code and BoltzTraP2 26.3.1"}, "notes": ["A carrier's mass is the harmonic mean over directions.", "The distance to the next band is the least at one k-point, among the states within 0.1 eV of the edge.", "A density-of-states mass is that of one band with both spins which would hold as many carriers.", "The moments are held in their order, which a real crystal may have lost at 300 K. Another order, even of nearly the same energy, can halve or double a heavy mass.", "Values are capped at 50 mₑ. A heavier mass is only rough, and the interpolation's noise can make it far too light.", "These masses can depend strongly on the U, and with the same U two codes differed by a quarter in one of our tests. Real carriers in such a crystal may hop as small polarons, which are left out.", "Coordinates of k are in the reciprocal axes of the conventional cell.", "The remaining notes are on the crystal's structure and ground state.", "In our tests on oxides of divalent Mn or Ni, the gap in r²SCAN with a U was mostly too narrow, by up to 1.8 eV.", "r²SCAN+U+rVV10 can choose the wrong magnetic order, or give one to a crystal that really has none."], "caution": "Some of these results are doubtful; see the notes after them.", "structure": {"cell": {"a": 7.483, "b": 11.311, "c": 6.734, "beta": 107.79}, "sites": [["N", "4e", 0, 0.3217, 0.25], ["H", "4e", 0, 0.6798, 0.25], ["H", "8f", 0.0171, 0.2688, 0.3805], ["H", "8f", 0.1139, 0.3756, 0.269], ["Ni", "4a", 0, 0, 0], ["C", "4e", 0, 0.7769, 0.25], ["O", "8f", 0.0099, 0.1736, 0.5863], ["Cl", "8f", 0.2328, 0.0431, 0.3285]], "relaxed_in": "r²SCAN+U+rVV10 (U = 2.4 eV on Ni)", "starting_structure": "a calculated one from the Materials Project"}, "values": {"electron_mass_mₑ": 5.5, "electron_masses_by_direction_mₑ": {"at 3° from c": 2.6, "at 3° from the normal to the bc plane": 6.7, "along b": "over 50"}, "electron_density_of_states_mass_mₑ": 7.9, "effective_density_of_conduction_states_at_300_K_per_cm3": 5.5e+20, "conduction_bottom_at": "near k = (0.61, 0.08, −0.4)", "distance_to_the_next_conduction_band_of_its_spin_eV": 0.0, "distance_to_the_conduction_bottom_of_the_other_spin_eV": 1.44, "hole_mass_mₑ": 1.7, "hole_masses_by_direction_mₑ": {"along b": 1.1, "at 3° from [10−1]": 1.4, "at 3° from [101]": 11}, "hole_density_of_states_mass_mₑ": 1.6, "effective_density_of_valence_states_at_300_K_per_cm3": 5.2e+19, "valence_top_at": "zone-boundary point k = (0, 1, 0)", "distance_to_the_next_valence_band_of_its_spin_eV": 0.22, "distance_to_the_valence_top_of_the_other_spin_eV": 0.9}, "ground_state": {"method": "r²SCAN+U+rVV10", "program": "dft", "energy_above_hull_meV_per_atom": 50, "magnetic_order": "ferromagnetic", "kind_of_order_is_decided_in_this_method": false}, "notes_on_the_results": {"notes": ["Electrons, whose edge lies at a point near k = (0.61, 0.08, −0.4): 2.59 mₑ at 3° from c, 6.74 at 3° from the normal to the bc plane and 170 along b, with a harmonic mean of 5.55. Their density-of-states mass, that of one band with both spins which would hold as many carriers as all their valleys do, is 7.86 mₑ. At the edge's own wavevector, the next band of its spin lies 0.14 eV higher. Among the states within 0.1 eV of the edge, that vertical distance falls to zero. The other spin's edge lies about 1.44 eV higher.", "The remaining notes are on the crystal's structure and ground state.", "The magnetic order is undecided, since the lowest states are too close to rank with confidence.", "The gap depends on the order: in r²SCAN+U+rVV10 and on the same k-points, another state, with opposed spins and no net moment, has a gap that is 0.24 eV wider."], "on_the_method": {"known_error": "We have no test on magnets or on bands as narrow as its electrons', whose masses depend strongly on the functional and the U, and whose real carriers often hop as small polarons."}}, "run_times": {"this_property": ["r²SCAN+U+rVV10 single point with band energies, 7 runs (24 atoms, 160 k-points, spin-polarised): from 18 s (bands at 33 k-points) to 44 s (bands at 320 k-points) on 16 vCPUs (AMD EPYC), summing to 3.6 min.", "BoltzTraP2, band interpolation and Boltzmann transport (24 atoms, 6 bands, 613 irreducible k-points): 24 s on 4 vCPUs (Intel Xeon).", "Together these used 60 vCPU-minutes."]}}